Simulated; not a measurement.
{"formula": "Ti3MoN4", "space_group": "Pm-3m", "property": "thermal expansion", "method": {"name": "harmonic phonons by finite displacements in r²SCAN", "program": "Our DFT code for the forces and phonopy 4.13 for the interpolation, with our own scripts for the force constants and sums", "known_error": "In our tests of r²SCAN, 11 of 136 crystals with a measured structure had an imaginary mode, and in 7 crystals whose lowest mode was at 20i to 73i cm⁻¹, VASP's lay within 9 cm⁻¹ of it."}, "notes": ["The electrons are smeared by 0.15 eV, which weakens any anomaly that comes from the Fermi surface.", "In a metal an imaginary mode can depend on the functional: in our test on a compound without moments, one of about 70i cm⁻¹ in r²SCAN was a real 75 in PBEsol.", "The k-points can move a metal's low modes far: in our tests a denser mesh raised one by half in one metal, and made a large imaginary one real in another."], "caution": "Some of these results are doubtful; see the notes after them.", "structure": {"cell": {"a": 4.254}, "sites": [["Ti", "3c", 0, 0.5, 0.5], ["Mo", "1a", 0, 0, 0], ["N", "1b", 0.5, 0.5, 0.5], ["N", "3d", 0.5, 0, 0]], "relaxed_in": "r²SCAN", "starting_structure": "an ordered model of a disordered alloy, made by putting other elements into a structure from the Materials Project or the Crystallography Open Database and relaxing it with the learned potential PET-OMat"}, "values": {"mean_linear_expansion_at_300_K_1e-6_per_K": null}, "ground_state": {"method": "r²SCAN", "program": "our DFT code", "energy_above_hull_meV_per_atom": 95, "magnetic_order": "none"}, "notes_on_the_results": {"notes": ["No expansion was calculated, since the quasi-harmonic approximation needs every phonon to be real.", "The imaginary modes weren't calculated again with more k-points, although too few can make one where the bands are steep.", "There are imaginary modes at 2 of the 5 wavevectors that were calculated. The lowest calculated mode is 106i cm⁻¹ at Γ. It has 56% of its kinetic energy on Mo, 31% on Ti and 13% on N. Mo moves furthest. So the crystal, as calculated, would distort at 0 K, unless zero-point motion prevents it. Heat can make such a structure stable, which harmonic phonons can't show."]}, "run_times": {"this_property": ["Our DFT code, r²SCAN single point (8 atoms, 1,024 k-points): 4 s on 4 vCPUs (AMD EPYC).", "Our DFT code, r²SCAN single point, 14 runs: from 13 s (8 atoms, 1,024 k-points) to 80 s (32 atoms, 256 k-points) on 16 vCPUs (AMD EPYC), summing to 8.9 min.", "phonopy, phonon spectrum and thermal properties from given force constants (8 atoms): 1 s on 4 vCPUs (Intel Xeon).", "phonopy, phonon density of states from given force constants (8 atoms): 2 s on 4 vCPUs (Intel Xeon).", "Together these used 2.4 vCPU-hours."]}}